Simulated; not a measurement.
{"material": "amorphous Ge₃₅Sb₁₂S₅₃", "family": "chalcogenide glasses", "design": {"Ge": 35, "As": 0, "Sb": 12, "Si": 0, "Ga": 0, "chalcogens": {"S": 100}}, "nominal_atomic_percent": {"Ge": 35, "Sb": 12, "S": 53.0}, "method": "A learned potential (a NEP fitted to r²SCAN-D3) cooled 16 melts of about 400 atoms from 1400 K at 0.5 K/ps in LAMMPS. The melts were cooled under 0.1 GPa, which was then released. The densities and neighbours are the potential's, at 300 K, over the 16 that stayed amorphous. The mean coordination counts an atom's neighbours, which lie within 1.18 times the sum of the covalent radii. The neighbours are counted in the same way. The rest are means over small cells, which the potential quenched faster. r²SCAN-D3 in the DFT code relaxed the atoms without spin, in a cell whose volume the potential had set, and HSE06 was run on the result. A gap lies between a cell's highest filled and lowest empty levels at Γ. The gap without tail states leaves about four orbitals per hundred atoms out of each band. The formation energy is from the elements' crystals, with no correction. The quench is many orders of magnitude faster than any real melt's, and the glass has no hydrogen or pores, so a deposited film may be denser or lighter. This composition may crystallise or unmix when it is really melted. In tests r²SCAN-D3 lowered the potential's resting cells by 20 to 75 meV/atom, so the potential's structures are approximate.", "check_against_measurements": {"summary": "This method's density was compared with 44 bulk chalcogenide glasses. It was 5% low on average and 12% low at worst, and a change between any two was off by 4.4% (root mean square). Between like glasses of one series it did no better than keeping the volume of an atom constant. The error follows the composition, for a reason that is unchecked. Ge–As–Se glasses with at most 25% Ge and at least 60% Se were 6 to 10% too light and GeS₂ 12%, while selenides with 33 to 40% Ge were within 2%, glasses with Ga within about 3%, and tellurides 0 to 5% too light. The number density is the same quantity over the known mean mass, so it has the same errors. No deposited film was compared, and nor was any gap, formation energy or coordination number.", "properties": {"density": {"bar": "met", "least_change_taken_as_resolved": "13%"}, "number density": {"bar": "met", "least_change_taken_as_resolved": "13%"}}}, "density_g_per_cm3": {"mean": 3.616, "standard_error": 0.009}, "atoms_per_nm3": {"mean": 38.185, "standard_error": 0.097}, "mean_coordination": {"mean": 2.818, "standard_error": 0.005}, "formation_energy_ev_per_atom": {"mean": -0.191, "standard_error": 0.003}, "r2scan_gap_ev": {"mean": 0.661, "standard_error": 0.074}, "r2scan_gap_without_tail_states_ev": {"mean": 1.69, "standard_error": 0.054}, "hse06_gap_ev": {"mean": 0.963, "standard_error": 0.096}, "hse06_gap_without_tail_states_ev": {"mean": 2.124, "standard_error": 0.062}, "each_glass_density_g_per_cm3": [3.644, 3.659, 3.567, 3.594, 3.601, 3.595, 3.575, 3.6, 3.623, 3.599, 3.676, 3.606, 3.567, 3.613, 3.652, 3.682], "neighbours": {"Ge": {"Ge": {"number": 0.685, "distance_angstrom": 2.547}, "Sb": {"number": 0.264, "distance_angstrom": 2.751}, "S": {"number": 2.726, "distance_angstrom": 2.305}}, "Sb": {"Ge": {"number": 0.77, "distance_angstrom": 2.751}, "Sb": {"number": 0.581, "distance_angstrom": 2.953}, "S": {"number": 1.73, "distance_angstrom": 2.519}}, "S": {"Ge": {"number": 1.8, "distance_angstrom": 2.305}, "Sb": {"number": 0.392, "distance_angstrom": 2.519}}}, "small_cells": {"asked": 6, "relaxed": 6, "with_hse06": 6, "whose_relaxation_ended_early": 0, "with_crystalline_order": 0}, "run_times": ["a learned potential's quench at 0.5 K/ps in LAMMPS, 4 melts to a run, 4 runs (400 atoms): 7,122 to 7,160 s each on 4 vCPUs (AMD EPYC).", "a learned potential's quench of 6 small cells in LAMMPS (81 atoms): 266 s on 4 vCPUs (AMD EPYC).", "r²SCAN-D3 relaxation, 6 runs (80 to 83 atoms): 101 to 202 s each on 16 vCPUs (AMD EPYC).", "r²SCAN-D3 single point, 6 runs (80 to 83 atoms): 11 to 12 s each on 16 vCPUs (AMD EPYC).", "HSE06 single point, 6 runs (80 to 83 atoms): 23 to 33 s each on 16 vCPUs (AMD EPYC)."]}